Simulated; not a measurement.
{"material": "amorphous SiO₂/largely crystalline HfO₂ with an oxide layer of 75% Ba and 25% Yb", "family": "dipole layers between amorphous silica and largely crystalline hafnia", "design": {"dopant": "Yb", "codopant": "Ba", "share": 75}, "added_cations_1e14_per_cm2": {"Ba": 5.44, "Yb": 1.81}, "method": "Learned potentials made this structure. NEP89 quenched the two films, and PET-MAD relaxed them, and then, with every mass set to 25 u, melted the middle of the stack at 5000 K, held it at 3200 K for 4.5 ps, cooled it to 1400 K in 9 ps and then to 100 K, and relaxed it. r²SCAN in VASP at 420 eV (PAW, Γ point, dipole correction) then relaxed it for up to 12 steps, towards 0.12 eV/Å. Atoms tagged 0 stayed where the potentials put them, and those tagged 2 moved as one body. A threshold shift is the vacuum step of a blank, which is the same stack with a layer of HfO₂, less this stack's. The learned potential is poor for open 4f shells, so it melted Lu in place of Yb, and only the DFT relaxation tells the two apart. There Yb is trivalent, with its 4f electrons held in the core, so their levels are left out of the gap. Our DFT code has no PAW file of Eu, Gd or Yb with 4f in the core, so VASP calculated these cells. The undoped ones are our DFT code's.", "check_against_measurements": "This method missed its check: for six elements, differences between mean shifts were 0.32 V off, where 0.25 was allowed and predicting no change gives 0.44. That supports a large change's direction, and not its size. The other quantities are unchecked. No measured shift was compared for Ba. No measured shift was compared for Yb.", "limits": "There is no silicon channel, gate metal or fixed charge, and the layer was put at the interface by hand. The potentials have no explicit long-range electrostatics. PET-MAD's energies favour large dipoles more than r²SCAN's do, so it probably exaggerates differences between layers. The slab's free faces can set its gap. The melt's height is fixed by an assumed volume for each oxide, which the added thickness mostly repeats.", "note": "This is one small glass. Its step scatters from glass to glass by 0.6 to 1.2 V, depending on the layer, so only the mean of many is a prediction. A state's shares are of its weight inside VASP's PAW spheres, and another division would give other shares.", "zero_of_the_shifts": "The blank only adds HfO₂ to HfO₂, which should shift nothing, yet its vacuum step lies 0.26 ± 0.05 V from that of the stack with no layer, for an unknown cause. So the zero of these shifts is unsure by about that much, and those from the blank were mostly more negative than the measured ones.", "threshold_shift_of_all_cells_V": {"mean": -1.179, "standard_error": 0.086, "cells": 127, "mean_from_the_stack_with_no_layer": -0.911}, "r2SCAN": {"vacuum_step_hafnia_less_silica_eV": 0.529, "slab_gap_eV": 3.621, "highest_filled_state_shares": {"Si": 0.0, "O": 0.95, "Hf": 0.05, "Yb": 0.0, "Ba": 0.0}, "lowest_empty_state_shares": {"Si": 0.2, "O": 0.53, "Hf": 0.11, "Yb": 0.11, "Ba": 0.05}, "threshold_shift_V": -2.223, "largest_force_left_eV_per_angstrom": 1.593, "dopants": {"Ba": {"effective_coordination_number": 5.85, "oxygen_bond_angstrom": 2.764, "share_of_its_oxygens_on_Si": 0.47, "share_of_its_oxygens_on_Hf": 0.67}, "Yb": {"effective_coordination_number": 5.66, "oxygen_bond_angstrom": 2.257, "share_of_its_oxygens_on_Si": 0.73, "share_of_its_oxygens_on_Hf": 0.55}}, "Si_O_Si_bridges": 40, "oxygens_on_one_Si": 17, "O_O_bonds": 0}, "structure_from_the_learned_potentials": {"cell_angstrom": [10.5, 10.5, 30.0], "elements": "Si O O O O O Si O O O O O Si Si O Si O O O Si O O O Si O Si Si Si O O Si Si O Si Si Si O O O Si Si O Si O O Si O O O O O Si O Si O O O O Si O Si O Si O O O O O O O O O O O O O O O Hf Hf O O O O O Hf Hf Hf Hf O O O O O O O Hf O Hf Hf O Hf O Hf Hf O O O O O Hf O O O O O O Hf O O O Hf O O Hf Hf O Hf O O Hf O Hf Hf O Hf O O O O O O Hf Hf O O Yb O Ba Ba O O Ba Yb Ba Ba O O Ba O O", "tags": "11011111001111111000010010000111011000100000100000101010101000101110011111122212122121211121221121222221222111211212211212111112221221221112221111111111111111111", "positions_angstrom": [[0.064, 2.905, 11.528], [8.868, 6.588, 15.066], [5.498, 1.942, 7.993], [2.214, 0.384, 11.89], [8.421, 3.956, 15.408], [4.293, 7.886, 11.331], [1.882, 6.202, 9.434], [7.0, 4.137, 12.124], [8.62, 5.064, 6.894], [3.021, 6.167, 8.2], [3.893, 2.409, 12.595], [9.486, 3.943, 10.845], [5.885, 8.109, 11.111], [6.161, 5.464, 12.383], [0.55, 5.295, 9.419], [8.23, 8.066, 15.076], [6.533, 6.641, 11.32], [2.45, 4.68, 5.991], [6.457, 4.384, 8.222], [3.416, 8.642, 6.454], [3.221, 0.674, 7.633], [8.428, 5.863, 9.337], [1.993, 8.897, 7.25], [6.089, 3.212, 7.171], [7.109, 0.638, 13.702], [8.752, 9.887, 7.516], [2.376, 6.126, 6.685], [6.188, 8.374, 8.005], [5.011, 3.895, 6.168], [3.847, 1.681, 10.124], [3.49, 6.631, 11.966], [2.838, 1.789, 11.525], [9.232, 0.253, 6.216], [9.659, 5.475, 10.343], [8.577, 10.318, 16.962], [0.744, 7.982, 7.777], [3.233, 3.182, 7.986], [9.786, 8.64, 7.688], [1.163, 7.704, 9.341], [7.53, 5.58, 8.009], [8.826, 3.444, 6.795], [0.48, 1.343, 7.834], [0.002, 1.269, 6.274], [3.533, 9.895, 5.424], [2.633, 5.952, 10.806], [3.462, 3.5, 6.387], [7.404, 2.807, 6.323], [4.726, 8.61, 7.388], [8.807, 0.345, 8.835], [3.287, 2.171, 5.48], [6.338, 9.175, 12.238], [3.953, 1.818, 8.535], [10.118, 3.062, 13.074], [2.821, 0.724, 6.027], [2.537, 7.255, 13.098], [9.991, 2.781, 5.867], [6.69, 5.834, 13.857], [9.069, 2.975, 8.337], [7.73, 9.922, 12.849], [6.768, 6.92, 7.587], [9.789, 1.638, 8.894], [0.836, 6.633, 6.847], [2.551, 6.691, 14.695], [7.237, 9.408, 7.342], [1.685, 2.979, 11.328], [10.213, 1.671, 10.449], [4.51, 5.438, 12.496], [3.229, 7.18, 5.773], [1.272, 0.677, 5.513], [8.588, 10.399, 11.615], [9.233, 1.044, 16.151], [6.178, 8.629, 9.609], [0.844, 8.354, 20.416], [8.83, 8.726, 20.821], [8.996, 2.061, 20.878], [10.141, 5.368, 24.527], [2.084, 5.374, 24.566], [7.652, 3.626, 22.758], [8.737, 5.31, 17.115], [0.936, 0.118, 24.147], [6.284, 2.29, 20.059], [10.178, 3.617, 22.569], [2.085, 8.867, 24.566], [6.936, 0.071, 16.706], [4.885, 5.38, 24.508], [10.344, 9.988, 19.786], [3.516, 8.872, 23.031], [7.908, 3.592, 20.188], [0.666, 7.424, 17.289], [1.564, 0.536, 19.747], [4.887, 1.879, 24.509], [4.281, 0.967, 18.129], [10.178, 7.12, 22.57], [4.927, 7.124, 22.549], [0.196, 5.444, 16.764], [3.46, 8.785, 20.829], [8.769, 5.375, 23.054], [9.41, 6.856, 18.449], [8.768, 1.876, 23.054], [0.936, 7.12, 24.148], [7.654, 7.127, 22.758], [6.177, 0.128, 24.141], [4.886, 8.877, 24.505], [3.803, 3.483, 14.326], [0.937, 3.619, 24.148], [2.398, 0.12, 22.748], [4.926, 3.623, 22.553], [8.522, 0.071, 18.604], [2.332, 7.175, 18.299], [3.616, 5.447, 20.9], [6.178, 3.626, 24.141], [0.252, 9.304, 18.003], [8.714, 5.345, 20.974], [7.326, 5.377, 24.571], [6.285, 4.887, 20.088], [2.4, 3.623, 22.751], [10.141, 8.876, 24.526], [5.774, 6.278, 15.638], [6.866, 6.145, 17.225], [2.087, 1.869, 24.566], [5.533, 9.933, 19.655], [6.178, 7.127, 24.138], [4.006, 7.198, 15.269], [6.405, 2.538, 17.422], [4.725, 3.764, 20.363], [9.825, 6.929, 20.427], [2.448, 5.078, 14.493], [3.517, 1.872, 23.034], [7.328, 1.879, 24.576], [7.65, 0.129, 22.759], [4.445, 2.727, 17.104], [7.325, 8.879, 24.572], [3.516, 5.375, 23.034], [3.574, 0.191, 19.999], [2.397, 7.122, 22.747], [8.768, 8.878, 23.052], [0.937, 5.748, 20.385], [8.857, 3.857, 18.472], [3.754, 3.746, 18.624], [4.925, 0.126, 22.553], [10.145, 1.869, 24.522], [10.176, 0.116, 22.567], [2.432, 7.048, 20.251], [6.474, 0.812, 18.682], [4.853, 4.501, 15.751], [8.646, 8.844, 13.68], [8.815, 4.969, 13.5], [2.842, 2.524, 15.731], [0.369, 9.101, 11.877], [0.408, 2.96, 15.846], [8.921, 8.847, 16.325], [5.207, 2.093, 15.046], [6.265, 7.502, 20.291], [7.313, 2.049, 15.515], [0.988, 3.188, 20.356], [6.867, 1.866, 11.076], [1.418, 7.572, 15.414], [9.715, 6.329, 11.702], [4.813, 10.026, 14.761], [6.617, 8.157, 15.176], [3.603, 1.971, 20.908]]}, "structure_after_r2SCAN": {"cell_angstrom": [10.5, 10.5, 30.0], "elements": "Si O O O O O Si O O O O O Si Si O Si O O O Si O O O Si O Si Si Si O O Si Si O Si Si Si O O O Si Si O Si O O Si O O O O O Si O Si O O O O Si O Si O Si O O O O O O O O O O O O O O O Hf Hf O O O O O Hf Hf Hf Hf O O O O O O O Hf O Hf Hf O Hf O Hf Hf O O O O O Hf O O O O O O Hf O O O Hf O O Hf Hf O Hf O O Hf O Hf Hf O Hf O O O O O O Hf Hf O O Yb O Ba Ba O O Ba Yb Ba Ba O O Ba O O", "tags": "11011111001111111000010010000111011000100000100000101010101000101110011111122212122121211121221121222221222111211212211212111112221221221112221111111111111111111", "positions_angstrom": [[0.191, 2.802, 11.554], [9.043, 6.213, 14.928], [5.498, 1.942, 7.993], [2.278, 0.295, 11.862], [8.745, 3.652, 15.356], [4.426, 7.724, 11.331], [1.889, 6.175, 9.427], [7.126, 3.932, 11.848], [8.62, 5.064, 6.894], [3.021, 6.167, 8.2], [4.08, 2.231, 12.542], [9.705, 4.015, 11.051], [6.011, 7.971, 11.101], [6.308, 5.241, 12.224], [0.584, 5.235, 9.34], [8.557, 7.758, 15.008], [6.694, 6.518, 11.287], [2.45, 4.68, 5.991], [6.457, 4.384, 8.222], [3.416, 8.642, 6.454], [3.221, 0.674, 7.633], [8.465, 5.78, 9.329], [1.993, 8.897, 7.25], [6.089, 3.212, 7.171], [7.459, 0.319, 13.732], [8.752, 9.887, 7.516], [2.376, 6.126, 6.685], [6.188, 8.374, 8.005], [5.011, 3.895, 6.168], [3.882, 1.608, 10.104], [3.628, 6.445, 11.927], [2.931, 1.683, 11.528], [9.232, 0.253, 6.216], [9.738, 5.474, 10.319], [9.431, 9.892, 17.078], [0.744, 7.982, 7.777], [3.233, 3.182, 7.986], [9.786, 8.64, 7.688], [1.172, 7.674, 9.33], [7.53, 5.58, 8.009], [8.826, 3.444, 6.795], [0.48, 1.343, 7.834], [0.002, 1.269, 6.274], [3.533, 9.895, 5.424], [2.642, 5.913, 10.791], [3.462, 3.5, 6.387], [7.404, 2.807, 6.323], [4.726, 8.61, 7.388], [8.807, 0.345, 8.835], [3.287, 2.171, 5.48], [6.528, 9.007, 12.22], [3.953, 1.818, 8.535], [10.236, 2.769, 13.096], [2.821, 0.724, 6.027], [2.752, 6.985, 13.145], [9.991, 2.781, 5.867], [6.797, 5.448, 13.756], [9.069, 2.975, 8.337], [7.996, 9.631, 12.795], [6.768, 6.92, 7.587], [9.789, 1.638, 8.894], [0.836, 6.633, 6.847], [2.871, 6.438, 14.735], [7.237, 9.408, 7.342], [1.81, 2.897, 11.364], [10.262, 1.693, 10.415], [4.659, 5.214, 12.288], [3.229, 7.18, 5.773], [1.272, 0.677, 5.513], [8.818, 10.144, 11.556], [9.828, 0.727, 16.178], [6.201, 8.577, 9.609], [1.207, 7.985, 19.911], [9.309, 8.354, 20.713], [9.636, 1.546, 20.634], [10.677, 4.918, 24.314], [2.62, 4.924, 24.353], [8.188, 3.175, 22.545], [9.068, 5.025, 17.021], [1.472, -0.332, 23.934], [6.843, 1.843, 19.951], [10.714, 3.167, 22.356], [2.621, 8.417, 24.353], [7.612, -0.332, 16.695], [5.421, 4.93, 24.295], [10.634, 9.823, 19.88], [4.052, 8.422, 22.819], [8.467, 3.123, 20.027], [0.96, 7.212, 17.294], [1.973, 0.122, 19.634], [5.423, 1.429, 24.297], [4.672, 0.516, 17.876], [10.714, 6.669, 22.357], [5.462, 6.674, 22.336], [0.518, 5.317, 16.692], [3.864, 8.365, 20.634], [9.305, 4.925, 22.841], [9.662, 6.604, 18.355], [9.304, 1.425, 22.841], [1.472, 6.67, 23.936], [8.19, 6.677, 22.546], [6.712, -0.322, 23.928], [5.421, 8.427, 24.293], [4.195, 3.223, 14.321], [1.473, 3.169, 23.936], [2.934, -0.33, 22.535], [5.461, 3.173, 22.34], [8.937, -0.16, 18.7], [2.768, 6.873, 18.058], [4.104, 5.031, 20.668], [6.714, 3.176, 23.928], [0.298, 9.283, 17.838], [9.272, 4.876, 20.776], [7.861, 4.927, 24.358], [6.849, 4.416, 19.897], [2.936, 3.173, 22.538], [10.677, 8.426, 24.313], [6.079, 5.952, 15.601], [7.202, 5.836, 17.174], [2.623, 1.419, 24.353], [5.913, 9.459, 19.401], [6.714, 6.677, 23.925], [4.358, 6.936, 15.236], [6.822, 2.093, 17.329], [5.286, 3.326, 20.213], [10.278, 6.549, 20.273], [2.808, 4.815, 14.556], [4.053, 1.422, 22.821], [7.864, 1.429, 24.363], [8.186, -0.321, 22.547], [4.89, 2.361, 16.989], [7.861, 8.428, 24.359], [4.052, 4.924, 22.821], [3.991, -0.243, 19.781], [2.933, 6.672, 22.534], [9.304, 8.428, 22.839], [1.388, 5.396, 20.076], [9.309, 3.511, 18.283], [4.208, 3.282, 18.543], [5.46, -0.325, 22.34], [10.681, 1.419, 24.309], [10.712, -0.334, 22.354], [2.893, 6.66, 19.999], [6.948, 0.367, 18.542], [5.144, 4.227, 15.844], [8.881, 8.508, 13.58], [8.943, 4.643, 13.443], [3.262, 2.17, 15.642], [0.584, 8.87, 11.932], [0.817, 2.762, 15.742], [9.427, 8.444, 16.169], [5.705, 1.948, 14.887], [6.762, 7.052, 20.019], [7.863, 1.595, 15.513], [1.607, 2.838, 20.132], [6.627, 1.512, 11.372], [1.758, 7.354, 15.454], [9.849, 6.443, 11.573], [5.222, 9.681, 15.204], [6.947, 7.823, 15.179], [4.13, 1.512, 20.698]]}, "run_times": ["melt and quench of 2 cells with the learned potential PET-MAD, 64 runs (161 atoms): 2,278 to 5,481 s each on 4 vCPUs (AMD EPYC, Intel Xeon).", "r²SCAN relaxation in VASP, 127 runs (161 atoms): 1,347 to 9,140 s each on 16 vCPUs (AMD EPYC, Intel Xeon).", "HSE06 single point in VASP, 4 runs (161 atoms): 1,898 to 2,344 s each on 16 vCPUs (AMD EPYC)."]}